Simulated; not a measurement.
{"formula": "MgSiP2", "space_group": "I-42d", "property": "relaxed structure and ground state", "method": {"name": "revPBE", "program": "dft", "in_general": "The crystal is relaxed with density functional theory in a plane-wave PAW code, using revPBE, a GGA functional, with spin. DFT starts from a learned potential's guess (PET-MAD or PET-OMat) where that lies near the starting structure, and from the starting structure too where the guess goes far. A few collinear magnetic orders are tried wherever a moment survives, and the relaxation keeps the starting symmetry unless such an order lowers it. All this is at 0 K, for perfectly ordered crystals, without zero-point energy, spin–orbit coupling, a Hubbard U or long-range dispersion forces."}, "values": {"volume_Å3_per_atom": 21.55, "density_g_per_cm3": 2.2, "formation_energy_eV_per_atom": -0.437, "band_gap_eV": 1.47, "least_direct_gap_eV": 1.47, "magnetic_order": "none"}, "structure": {"cell": {"a": 5.782, "c": 10.313}, "sites": [["Mg", "4a", 0, 0, 0], ["Si", "4b", 0, 0, 0.5], ["P", "8d", 0.293, 0.25, 0.125]], "relaxed_in": "revPBE", "starting_structure": "a calculated one from the Open Quantum Materials Database", "before_relaxation": {"space_group": "I-42d", "cell": {"a": 5.737, "c": 10.253}, "sites": [["Mg", "4a", 0, 0, 0], ["Si", "4b", 0, 0, 0.5], ["P", "8d", 0.2911, 0.25, 0.125]]}}, "notes_on_the_results": {"notes": ["Relaxed MgSiP₂: space group I-42d, 8 atoms in the primitive cell, 21.55 Å³ per atom, 2.20 g/cm³", "Neighbours: Mg has 4 P at 2.57 Å [MgP₄ tetrahedron, angles 105 to 120°]. Si has 4 P at 2.28 Å [SiP₄ tetrahedron]. P has 2 Si at 2.28 Å (117° apart) and 2 Mg at 2.57 Å. The shortest Mg–Mg distance is 3.87 Å, Mg–Si 3.87 Å and Si–Si 3.87 Å.", "Formation energy: −0.437 eV per atom, from hcp Mg (space group P6_3/mmc), Si (space group Fd-3m) and black P (space group Cmce; measured enthalpies start from red P or else from white P, which lies higher).", "Magnetism: no moments survive from a start with parallel spins.", "Band gap (revPBE): 1.47 eV, direct, at Γ."]}, "run_times": {"this_calculation": ["revPBE single point, 2 runs (8 atoms): 6 s (245 k-points) and 12 s (75 k-points, spin-polarised) on 4 vCPUs (Intel Xeon).", "revPBE relaxation (8 atoms, 75 k-points, 5 steps): 19 s on 4 vCPUs (Intel Xeon).", "revPBE single point with band energies, 2 runs (8 atoms, 75 k-points): 4 s (bands at 3 k-points) and 9 s (bands at 38 k-points) on 4 vCPUs (Intel Xeon).", "Together these used 3.3 vCPU-minutes."]}}